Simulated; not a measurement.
{"formula": "Zr2AuZn2", "space_group": "P4/mbm", "property": "orbital make-up of the electronic states", "method": {"name": "r²SCAN, with Löwdin's projections of the states", "program": "our DFT code", "known_error": "In our tests on 61 crystals, our DFT code and VASP agreed within 0.05 eV on a centre and 1 point on a share nine times in ten, but another choice of orbitals often changes a share by 10 to 60% of itself, and typically moves a centre by 0.1 eV, or by 0.3 for an early metal's d and 0.7 for a metal's p."}, "notes": ["Our DFT code projects the states on free atoms' orbitals, made orthogonal by Löwdin's method, and our own script averages over energy, so counts and shares are approximate.", "A shell's centre is the mean energy of the middle 80% of its filled states, over all its element's atoms, and its marks are the means around their 10% and 90% points. Its count includes its share of the bonds, so a formally empty shell has one too.", "In our tests against measurement (in arXiv:1505.05245 and arXiv:2007.11150), r²SCAN put the d states of Zn and Cd 1.6 to 3.2 eV too high.", "Energies are from the Fermi level, and states are counted down to −12 eV, or −17 for Zr 4d and Zn 3d. A shell may have gaps between its marks, so its centre is a mean and needn't be a level. Weight in a distant band can pull a mark far out, and the centre too.", "Densities of states are of both spins, and are converged to about 5%, except beside narrow peaks and in dips. Those at the Fermi level are averaged over about 0.1 eV, so beside a steep edge they take in its tail.", "The rest of the states lies in shells that aren't named, such as most elements' outer s, or in no orbital, as between the atoms. Most metals' empty p shells aren't projected on, so their neighbours' counts and shares take in part of that weight.", "These states are calculated without spin–orbit coupling, which would split Au 5d."], "structure": {"cell": {"a": 6.713, "c": 4.001}, "sites": [["Zr", "4g", 0.1705, 0.6705, 0], ["Au", "2b", 0, 0, 0.5], ["Zn", "4h", 0.3705, 0.8705, 0.5]], "relaxed_in": "r²SCAN", "starting_structure": "a calculated one from the Open Quantum Materials Database"}, "values": {"filled_shells": {"Zr 4d": {"electrons_per_atom": 3.4, "centre_eV": -1.64, "lower_mark_eV": -5.6, "upper_mark_eV": -0.3}, "Au 5d": {"electrons_per_atom": 9.6, "centre_eV": -4.85, "lower_mark_eV": -6.1, "upper_mark_eV": -3.8}, "Zn 3d": {"electrons_per_atom": 9.9, "centre_eV": -7.3, "lower_mark_eV": -7.7, "upper_mark_eV": -6.7}}, "states_at_the_fermi_level_per_eV_per_atom": 0.56, "mean_states_per_eV_per_atom_in_ranges_from_the_fermi_level": {"−1.5 to 0 eV": 0.82, "−0.3 to 0 eV": 0.7, "0 to 0.3 eV": 0.52, "0 to 1.5 eV": 0.53}, "shares_at_the_fermi_level_percent": {"Zr 4d": 77, "Au 5d": 3, "Zn 3d": 2, "the rest": 18}, "states_at_the_fermi_level_per_eV_per_atom_of_its_element": {"Zr 4d": 1.07, "Au 5d": 0.094, "Zn 3d": 0.021}}, "ground_state": {"method": "r²SCAN", "program": "our DFT code", "energy_above_hull_meV_per_atom": 20, "magnetic_order": "none"}, "notes_on_the_results": {"notes": ["Within 1.5 eV of the Fermi level the density of states, per eV and atom and averaged over about 0.1 eV, is highest (1.24) at −0.70 eV. It stays above half of that from −1.28 to −0.03 eV. Within 1.5 eV of the Fermi level it is lowest (0.38) at +0.45 eV."]}, "run_times": {"this_property": ["Our DFT code, r²SCAN single point with density of states (10 atoms, 324 k-points, 1,600-point k-mesh for the density of states): 27 s on 16 vCPUs (Intel Xeon)."]}}